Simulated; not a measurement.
{"material": "amorphous Dy₀.₆Zr₀.₄O₁.₇ on GaN", "family": "amorphous insulators on GaN and silicon carbide", "design": {"channel": "GaN", "host": "Dy", "guest": "Zr", "share": 0.4, "nitrogen": 0}, "what": "one cell of amorphous Dy₀.₆Zr₀.₄O₁.₇", "formula": "Dy22Zr15O63", "method": "Quenched from the melt with the learned potential PET-MAD, which also gave the vibrations, and relaxed with its cell in r²SCAN (our DFT code). The gap with vibrations is from one snapshot, so its difference from the gap at rest is noisy. A gap is at Γ. It passes over one filled level for every 20 anions, and up to as many empty ones that are spread over fewer than ten atoms. The optical permittivity is from r²SCAN in VASP.", "check_against_measurements": {"summary": "Barriers for holes were compared with 18 photoemission values from three groups, mostly of simple oxides on GaN. A change of insulator within one group's values was 0.63 eV off, against 1.03 eV for predicting no change, but among the metal oxides alone it was hardly better than predicting no change. Barriers for electrons failed the same check (1.6 eV off, no better than no change), and oxynitrides, the interface's own dipole and the other properties are unchecked.", "properties": {"barrier for holes": {"bar": "missed, with an error in a change of 0.63 eV, where 0.5 was allowed and predicting no change gives 1.03", "least_change_taken_as_resolved": "0.65 eV"}}, "failed": {"barrier for electrons": "an error in a change of 1.63 eV, against a bar of 0.50 and 1.60 for predicting no change"}}, "known_limit": "Against 12 measured cases on GaN and SiC, ten of this method's conduction edges were within about 0.8 eV, as often high as low. MgO's was about 3 eV too low, and that of an oxide of Al and Ti 1.5 eV too high. So a change in the barrier for electrons between insulators was no better than predicting none. Where our DFT code holds a lanthanide's 4f shell in the core, it uses pslibrary's PAW files with an added f projector. That projector was set by agreement with VASP, so a repeat in VASP isn't wholly independent.", "caveats": ["The learned potential treated Dy as Y. DFT has Dy with its 4f shell in the core, so the edges leave out any 4f levels.", "By our own rule, a cell is partly crystallised if its cations' strongest Bragg peak is over half a perfect crystal's. Glassy ones have 0.15 to 0.4 of it, and some lie between.", "The hybrid's gaps of these glasses can miss those of real films by about 2 eV either way. Silica's is 9.9 eV against a measured 8.9 (Afanas'ev and Stesmans, 2000), and MgO's barriers on GaN are 2.3 eV for holes and 0.1 for electrons, against a measured 1.2 and 2.8 (Supardan and colleagues, 2019)."], "quench_ps": 13.8, "partly_crystallised": false, "density_g_cm3": 7.003, "optical_permittivity_zz": 4.06, "gap_ev": {"r2scan": 4.196, "hse06": 5.229, "dielectric_dependent_pbe0": 5.941, "dielectric_dependent_pbe0_with_vibrations": 5.834}, "cations": {"Dy": {"anions_around": 6.364, "median_bond_angstrom": 2.296}, "Zr": {"anions_around": 6.267, "median_bond_angstrom": 2.119}}, "largest_force_left_ev_angstrom": 0.036, "structure_from_learned_potential": {"lattice_angstrom": [[11.232, 0.0, 0.0], [0.0, 11.232, 0.0], [0.0, 0.0, 11.232]], "sites_fractional": [["Zr", 0.3591, 0.5842, 0.8301], ["Zr", 0.9604, 0.5633, 0.3131], ["O", 0.486, 0.4566, 0.7521], ["Dy", 0.7247, 0.7397, 0.1316], ["Dy", 0.9564, 0.2177, 0.2679], ["O", 0.7958, 0.8187, 0.9471], ["Zr", 0.6799, 0.192, 0.0357], ["Dy", 0.5238, 0.5023, 0.1073], ["O", 0.2072, 0.5904, 0.9679], ["O", 0.0081, 0.3899, 0.9535], ["Zr", 0.4533, 0.9438, 0.1461], ["O", 0.0566, 0.0908, 0.5795], ["O", 0.0782, 0.2483, 0.1137], ["Dy", 0.1926, 0.4014, 0.0264], ["O", 0.5449, 0.9468, 0.7306], ["O", 0.1157, 0.4938, 0.2048], ["O", 0.8175, 0.0657, 0.961], ["Zr", 0.3469, 0.8833, 0.3881], ["O", 0.4872, 0.6881, 0.7488], ["O", 0.0271, 0.88, 0.8193], ["Dy", 0.0814, 0.9002, 0.6303], ["Dy", 0.8563, 0.069, 0.5573], ["O", 0.5708, 0.8642, 0.0438], ["O", 0.1898, 0.2867, 0.5981], ["O", 0.3382, 0.0708, 0.2729], ["O", 0.2699, 0.7597, 0.8096], ["O", 0.0786, 0.0641, 0.9818], ["O", 0.3533, 0.2822, 0.4141], ["Dy", 0.4496, 0.2853, 0.8782], ["O", 0.3218, 0.8243, 0.2086], ["Zr", 0.8249, 0.3019, 0.7305], ["O", 0.745, 0.4556, 0.6567], ["Dy", 0.0781, 0.6861, 0.8576], ["O", 0.5139, 0.9092, 0.3132], ["Dy", 0.1962, 0.6794, 0.1559], ["Dy", 0.4784, 0.2358, 0.2697], ["Zr", 0.4961, 0.5724, 0.3724], ["Zr", 0.9337, 0.9178, 0.99], ["O", 0.6718, 0.5792, 0.0175], ["Dy", 0.9902, 0.8988, 0.3259], ["O", 0.4232, 0.2175, 0.6938], ["O", 0.391, 0.0015, 0.5199], ["Zr", 0.033, 0.3407, 0.5227], ["Dy", 0.1999, 0.6267, 0.5403], ["Dy", 0.8425, 0.4967, 0.9909], ["Dy", 0.55, 0.0964, 0.605], ["O", 0.3522, 0.5416, 0.2268], ["O", 0.9162, 0.877, 0.5251], ["O", 0.2609, 0.5257, 0.696], ["O", 0.3303, 0.5136, 0.4485], ["O", 0.9085, 0.5968, 0.8388], ["O", 0.3485, 0.7513, 0.5073], ["O", 0.5508, 0.4591, 0.5213], ["O", 0.1727, 0.9173, 0.443], ["O", 0.0953, 0.8013, 0.0271], ["O", 0.0713, 0.7126, 0.3104], ["O", 0.8677, 0.0702, 0.3616], ["Zr", 0.2422, 0.4138, 0.3187], ["Dy", 0.3754, 0.3778, 0.5954], ["O", 0.971, 0.2051, 0.7883], ["O", 0.8905, 0.3922, 0.3514], ["Zr", 0.8942, 0.5912, 0.658], ["O", 0.8686, 0.2639, 0.5383], ["O", 0.393, 0.4635, 0.9634], ["O", 0.1163, 0.2723, 0.369], ["O", 0.5913, 0.0904, 0.1692], ["Zr", 0.7493, 0.7829, 0.4959], ["O", 0.2392, 0.991, 0.7326], ["O", 0.9729, 0.4275, 0.6671], ["O", 0.0967, 0.4928, 0.4436], ["O", 0.8926, 0.8955, 0.1569], ["O", 0.7452, 0.696, 0.6683], ["O", 0.874, 0.5992, 0.1622], ["O", 0.6191, 0.1874, 0.4173], ["O", 0.6888, 0.9569, 0.5184], ["O", 0.2976, 0.2946, 0.1767], ["O", 0.866, 0.6228, 0.4674], ["O", 0.5706, 0.4185, 0.2969], ["Dy", 0.1667, 0.1739, 0.7519], ["Dy", 0.6558, 0.9437, 0.8849], ["O", 0.5722, 0.6524, 0.2354], ["O", 0.5905, 0.6795, 0.496], ["O", 0.7613, 0.8176, 0.3246], ["O", 0.0958, 0.0577, 0.257], ["Dy", 0.2216, 0.1232, 0.4484], ["O", 0.3259, 0.0201, 0.0374], ["Dy", 0.3929, 0.8541, 0.6781], ["Dy", 0.6853, 0.0076, 0.3256], ["Zr", 0.958, 0.2189, 0.974], ["Dy", 0.2087, 0.924, 0.914], ["O", 0.5527, 0.3101, 0.0712], ["O", 0.7759, 0.3166, 0.9052], ["O", 0.2574, 0.2548, 0.9056], ["O", 0.8377, 0.2479, 0.1178], ["Dy", 0.7096, 0.361, 0.4446], ["O", 0.5764, 0.1267, 0.91], ["O", 0.7242, 0.1632, 0.6834], ["Zr", 0.5999, 0.5773, 0.6561], ["Zr", 0.2098, 0.1249, 0.1394], ["O", 0.0518, 0.6915, 0.6522]]}, "structure_after_r2scan": {"lattice_angstrom": [[11.073, -0.134, 0.094], [-0.134, 11.292, 0.16], [0.094, 0.16, 11.29]], "sites_fractional": [["Zr", 0.3548, 0.5829, 0.8288], ["Zr", 0.9601, 0.5626, 0.3139], ["O", 0.4828, 0.4525, 0.7523], ["Dy", 0.7319, 0.7422, 0.1252], ["Dy", 0.9557, 0.2195, 0.2633], ["O", 0.7981, 0.8303, 0.9394], ["Zr", 0.682, 0.1967, 0.04], ["Dy", 0.5242, 0.5035, 0.1079], ["O", 0.2083, 0.5936, 0.9682], ["O", 0.0135, 0.3941, 0.9502], ["Zr", 0.4569, 0.9477, 0.1455], ["O", 0.0551, 0.0884, 0.5844], ["O", 0.0799, 0.2477, 0.1096], ["Dy", 0.1954, 0.4042, 0.0295], ["O", 0.5365, 0.9509, 0.739], ["O", 0.1159, 0.4927, 0.2046], ["O", 0.8229, 0.0743, 0.9738], ["Zr", 0.3384, 0.8874, 0.385], ["O", 0.4854, 0.6842, 0.7419], ["O", 0.0315, 0.8806, 0.8194], ["Dy", 0.0846, 0.8973, 0.6282], ["Dy", 0.8547, 0.0625, 0.5585], ["O", 0.5744, 0.8721, 0.0429], ["O", 0.1879, 0.285, 0.5966], ["O", 0.3375, 0.0737, 0.2726], ["O", 0.2688, 0.7582, 0.8064], ["O", 0.0857, 0.0675, 0.9698], ["O", 0.3541, 0.285, 0.4156], ["Dy", 0.4512, 0.2887, 0.8812], ["O", 0.3188, 0.8275, 0.2079], ["Zr", 0.8235, 0.2945, 0.7301], ["O", 0.7411, 0.4476, 0.6571], ["Dy", 0.0734, 0.6878, 0.8616], ["O", 0.5107, 0.9051, 0.3126], ["Dy", 0.1966, 0.6815, 0.1546], ["Dy", 0.4787, 0.2373, 0.2706], ["Zr", 0.5001, 0.571, 0.3699], ["Zr", 0.9404, 0.9235, 0.9866], ["O", 0.6757, 0.5826, 0.0164], ["Dy", 0.9862, 0.8984, 0.323], ["O", 0.4166, 0.2161, 0.6991], ["O", 0.3931, 0.0017, 0.516], ["Zr", 0.0292, 0.3349, 0.5211], ["Dy", 0.1941, 0.618, 0.5441], ["Dy", 0.8405, 0.4859, 0.9999], ["Dy", 0.5448, 0.0974, 0.6107], ["O", 0.3547, 0.5442, 0.2265], ["O", 0.9163, 0.8743, 0.5256], ["O", 0.2588, 0.52, 0.6974], ["O", 0.3311, 0.5153, 0.4489], ["O", 0.9033, 0.5891, 0.841], ["O", 0.3297, 0.7573, 0.5093], ["O", 0.5512, 0.4566, 0.5199], ["O", 0.1656, 0.9287, 0.4369], ["O", 0.1003, 0.8021, 0.0233], ["O", 0.0723, 0.7125, 0.3086], ["O", 0.8675, 0.07, 0.362], ["Zr", 0.2431, 0.4154, 0.3196], ["Dy", 0.3731, 0.377, 0.5965], ["O", 0.9753, 0.2106, 0.7878], ["O", 0.8921, 0.3879, 0.3536], ["Zr", 0.8919, 0.5858, 0.6632], ["O", 0.8614, 0.2583, 0.5423], ["O", 0.3941, 0.4648, 0.9644], ["O", 0.114, 0.2677, 0.3692], ["O", 0.593, 0.0939, 0.1756], ["Zr", 0.7501, 0.78, 0.4956], ["O", 0.2434, 0.9905, 0.7273], ["O", 0.9727, 0.4254, 0.6612], ["O", 0.0977, 0.4879, 0.4397], ["O", 0.9, 0.8788, 0.1498], ["O", 0.7437, 0.6895, 0.6664], ["O", 0.8747, 0.5961, 0.1632], ["O", 0.6179, 0.1871, 0.4231], ["O", 0.684, 0.95, 0.524], ["O", 0.2993, 0.2978, 0.1791], ["O", 0.8648, 0.6188, 0.4667], ["O", 0.5734, 0.4193, 0.2966], ["Dy", 0.1736, 0.1709, 0.7546], ["Dy", 0.6597, 0.9584, 0.8818], ["O", 0.5785, 0.6535, 0.2324], ["O", 0.5855, 0.6788, 0.4953], ["O", 0.7641, 0.8259, 0.326], ["O", 0.0887, 0.0558, 0.2428], ["Dy", 0.223, 0.1258, 0.4529], ["O", 0.3298, 0.0224, 0.0365], ["Dy", 0.3938, 0.849, 0.6733], ["Dy", 0.6788, 0.0076, 0.3348], ["Zr", 0.963, 0.2227, 0.9704], ["Dy", 0.2175, 0.9238, 0.9105], ["O", 0.5546, 0.3132, 0.0757], ["O", 0.7738, 0.3164, 0.9011], ["O", 0.2578, 0.2561, 0.9101], ["O", 0.8389, 0.2701, 0.1138], ["Dy", 0.7095, 0.3608, 0.4457], ["O", 0.5768, 0.1331, 0.9164], ["O", 0.7269, 0.1439, 0.6965], ["Zr", 0.5979, 0.572, 0.6542], ["Zr", 0.2132, 0.1265, 0.1348], ["O", 0.05, 0.6908, 0.6564]]}, "run_times": ["r²SCAN and HSE06 on the channel's crystal in our DFT code (4 atoms): 11 s on 16 vCPUs (Intel Xeon).", "melt, quench and vibrations of the glass with PET-MAD, 6 runs (100 atoms): 1,843 to 2,062 s each on 4 vCPUs (AMD EPYC).", "r²SCAN relaxation of the glass in our DFT code, 6 runs (100 atoms): 295 to 882 s each on 16 vCPUs (Intel Xeon).", "levels of the glass in our DFT code, once with HSE06 and twice with dielectric-dependent PBE0, 6 runs (100 atoms): 363 to 774 s each on 16 vCPUs (Intel Xeon).", "melt and quench of the insulator on the channel with PET-MAD, 10 runs (285 atoms): 1,331 to 2,233 s each on 16 vCPUs (AMD EPYC).", "r²SCAN relaxation of the stack in our DFT code, 10 runs (375 atoms): 444 to 1,521 s each on 16 vCPUs (Intel Xeon)."]}